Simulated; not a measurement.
{"title": "Selective deposition: H₂ [hydrogen] on what Ru(chd)(CO)₃ [tricarbonyl(1,3-cyclohexadiene)ruthenium] leaves on amorphous WO₃ with 4.1 OH per nm² (a model of tungsten's native oxide)", "notation": "A star marks what is bound to the surface. ·H marks a molecule or ligand that has taken up a hydrogen. chd is 1,3-cyclohexadiene and CO is carbonyl. ·H₂ marks one that has taken up two. Where an atom is called the face's, it may be the fragment's.", "series": [{"series": "Selective deposition: H₂ [hydrogen] on what Ru(chd)(CO)₃ [tricarbonyl(1,3-cyclohexadiene)ruthenium] leaves on each surface", "what_changes": "the surface"}, {"series": "Selective deposition: H₂ [hydrogen] on what each precursor leaves on amorphous WO₃ with 4.1 OH per nm² (a model of tungsten's native oxide)", "what_changes": "the precursor"}, {"series": "Selective deposition: each co-reactant on what Ru(chd)(CO)₃ [tricarbonyl(1,3-cyclohexadiene)ruthenium] leaves on amorphous WO₃ with 4.1 OH per nm² (a model of tungsten's native oxide)", "what_changes": "the co-reactant"}], "method": {"slab": "The slab is a free film of fixed area, which a learned potential quenched from the melt, gave three split water molecules on top, and annealed. r²SCAN+rVV10 then relaxed it, and found no lower form in three anneals of 2 ps from 700 K. Its lower part is held, and its back is bare. It carries the product of the fastest first reaction that was found, O–H* + Ru(chd)(CO)₃ → O–Ru(CO)₃(chd·H)*. For this record DFT relaxed all but the 41 held atoms of the slab's 126 (RuW₂₄C₉H₁₄O₇₈), in a periodic cell of 13.00 by 13.00 Å at 120° (1.46 nm²) that is 32.5 Å high.", "dft": "Plane-wave PAW DFT, with a cutoff of 540 eV (around which the plane waves fade out), the Γ point alone, Gaussian smearing of 0.01 eV and a dipole correction. Each gas is one molecule in a box, at the same cutoff. Structures were converged on r²SCAN+rVV10's own forces, to 0.03 eV/Å unless a doubt says otherwise, by our optimiser, in which a learned potential only chooses the next point. Each energy is then a single point with a search for lower electronic states, magnetic ones included. The values in HSE06-D3(BJ), optB88-vdW, rev-vdW-DF2 and ωB97M-V are such single points on r²SCAN+rVV10's structures, and not those methods' own minima or saddles. ωB97M-V was run only where r²SCAN+rVV10 gives the slab a gap of over 1.2 eV in all the states concerned.", "search_for_poses": "The bound state is the lowest unreacted one that the searches for reactions met, so only places near the reacting sites were tried.", "search_for_reactions": "The sorts of reaction were chosen by rule, from the molecule's groups and the face's sites. Each was searched with the potential PET-MAD (PET-MAD-S 1.6, learned from r²SCAN without spin), with D3(BJ) added, from many docked starts at a few sites of each kind, by climbing from half-made bonds and by driving them. A second search with a learned potential proposed further paths. DFT followed the likeliest paths of the likeliest sorts, going by their tops and by how firmly their products are held. A product is its own path's, and a lower one may lie at another site. A saddle has a negative curvature in DFT, and was followed down on both sides. No barrier was searched for between the gas, the bound state and a path's own start. A lower path, or another reaction altogether, may exist.", "warnings": "The optimiser's points go through the program's interface for dynamics, which can warn of a trajectory's energy whenever the search jumps to an unrelated structure. A real change of electronic state at a given structure shows against its single point, and is then listed as a doubt.", "states": "All of these are r²SCAN+rVV10's, unless a key names another method. An atom's number is its place in the cell, and a bonded neighbour is any atom within about 1.3 times the sum of the covalent radii, which at a saddle can be a mere contact. Energies count from the surface before the step, with any arriving gas far away. An imaginary wavenumber is from DFT's curvature along a direction that the optimiser's model gave, so its size is a lower limit. A slab's gap and edges are those of the whole thin slab at its k-points, surface states and underside included, so they aren't the material's own. Where a molecule has no bound empty level, its LUMO is a state of its box. The dipole is the whole cell's, and is positive where its positive end is on top. Positions are those of the molecule and the atoms that hold it, with the vacuum along +z."}, "known_errors": ["This method's transition states missed our check against measurements: r²SCAN+rVV10 put 18 of 19, mostly of small molecules on silicon and metals, lower against the gas than experiments do, and was off by 0.38 eV on average (76% of their mean size, or 3.7 decades in a rate at 250 °C), and rev-vdW-DF2 by 0.30 eV (59%). A second check judged r²SCAN+rVV10's mean errors by pass marks that we fixed beforehand. Its measurements are mostly of small molecules, and its desorptions mostly of weakly bound ones, near 200 K. The 55 free-energy barriers to desorption from metals were 22% off, mostly too high, which passes, but is no better than guessing one value for all (rev-vdW-DF2 was 30% off, mostly too low, and misses). Without Au and Ag r²SCAN+rVV10's error is 32%, which would miss. The 31 on bare oxides and graphite were 18% off, which passes (rev-vdW-DF2 was 29% off, and misses). The 20 prefactors of desorption were 1.5 decades off, mostly too high, which only just passes, but is no better than guessing one value for all. The 16 free-energy barriers to a first reaction on metals were 26% off, mostly too low, which misses (rev-vdW-DF2 was 26% off, mostly too low, and misses). The 14 free-energy barriers to a layer's decomposition on metals were 51% off, mostly too high, which misses, and is no better than guessing one value for all (rev-vdW-DF2 was 50% off, and misses). The worst was four times too high, in a perfect layer that left its fragments no free site, and 3 more layers gave no value. The 10 chances that a precursor reacts at a collision were 4.2 decades off, too high in 8, which misses, and is no better than guessing one value for all (rev-vdW-DF2 was 4.0 decades off, too high in 8, and misses). About half of those references are our estimates from the dose that saturates a face, whereas the calculation is for its best site. The 12 chances that H₂ or CH₄ reacts at a collision with a metal were 1.6 decades off, too high in 12, which passes (rev-vdW-DF2 was 1.0 decades off, too high in 10, and passes). The 43 full layers' densities were 27% off, which misses. On metals the outcome was right for 42 of 43 molecules that react on heating, and 18 of 27 that leave whole, which misses. Another 5 of its slowest cases hadn't ended. No rate was checked for a precursor of Mo, Ru or Hf, on a native oxide, or for any precursor on a layer.", "In r²SCAN+rVV10, 39 bound states moved by 0.02 eV on average (1% of the binding), and by 0.2 eV at most. The tops of 34 fastest reactions moved by 0.11 eV (11% of the barrier): four were lower by 0.1 to 0.5 eV, and three were higher, the worst by 0.8 and 1.2 eV. Once a slower reaction's top fell by 0.5 eV, which made it the fastest. Both searches share their potentials and their rules for sites, so they can miss the same path.", "Outside the rates, energies are electronic ones, extrapolated to no smearing, with no zero-point, thermal or entropy terms and no spin–orbit coupling. They hold for this slab and coverage, and the slab's size wasn't varied for this case.", "The face is one ideal slab, without steps, defects or impurities other than any that its description names, and it carries one such molecule in each cell.", "These are calculated steps on ideal slabs, and no forecast of whether or where a film grows, even where the methods agree. A rule that we built on such steps called 22 of 50 published cases of selective deposition rightly (44%), where always saying “no selectivity” gets 25."], "doubts": ["This is one patch of 1.5 nm² of one glass, whose sites differ from each other and from other patches'. All of its W is W(VI), where a real native oxide has lower oxides and the metal beneath it, which can take or give electrons.", "The fragment is taken as given. By r²SCAN+rVV10 at 250 °C and 10 Pa it forms at 10^-2.2 s⁻¹ for each site, and falls back at 10^5.6 s⁻¹. That first reaction has doubts of its own.", "Some of these results are doubtful; see the notes after them."], "binding": {"value": {"quantity": "adsorption energy, which is negative where it binds. With its sign turned it's the barrier to desorption, if none lies in the way of adsorption", "eV": {"r²SCAN+rVV10": -0.1, "HSE06-D3(BJ)": -0.13, "optB88-vdW": -0.15, "rev-vdW-DF2": -0.11, "ωB97M-V": -0.12}, "agreement": "The slab's 5 methods with dispersion agree on the sign, and span 0.05 eV, or 50% of r²SCAN+rVV10's value."}, "held_by": "no bond or hydrogen bond, going by distances", "shortest_distances_Å": {"its H to the face's O": 2.66}, "states": {"the surface alone": {"bonded_neighbours_Å": {"O10": "W57 1.91, W25 1.91", "W29": "O74 1.70, O63 1.78, O26 1.82, O18 1.82"}, "bader_charges_e": {"O10": -1.07, "W29": 2.98}, "gap_eV": {"r²SCAN+rVV10": 2.83, "HSE06-D3(BJ)": 3.48}, "band_edges_from_the_vacuum_eV": {"r²SCAN+rVV10": {"highest_filled": -6.55, "lowest_empty": -3.72}, "HSE06-D3(BJ)": {"highest_filled": -6.94, "lowest_empty": -3.46}}, "dipole_e_Å": 1.71}, "the free molecule": {"bonded_neighbours_Å": {"H127": "H128 0.74", "H128": "H127 0.74"}, "bader_charges_e": {"H127": 0.0, "H128": 0.0}, "homo_lumo_gap_eV": {"r²SCAN+rVV10": 10.91, "HSE06-D3(BJ)": 11.49}}, "the bound molecule": {"bonded_neighbours_Å": {"O10": "W57 1.91, W25 1.91", "W29": "O74 1.71, O63 1.78, O26 1.81, O18 1.82", "H127": "H128 0.74", "H128": "H127 0.74"}, "bader_charges_e": {"O10": -1.07, "W29": 2.98, "H127": -0.02, "H128": 0.02, "sum over the atoms from the gas": 0.0}, "gap_eV": {"r²SCAN+rVV10": 2.82, "HSE06-D3(BJ)": 3.47}, "dipole_e_Å": 1.71}}, "vibrations": {"method": "r²SCAN+rVV10, harmonic, with imaginary wavenumbers written as negative", "moving_atoms": "H2", "zero_point_energy_less_the_reactants_eV": 0.05, "wavenumbers_per_cm": [4376, 226, 198, 183, 154, 121]}, "positions_Å": "O10 2.53 3.50 14.80; O18 0.24 -0.87 16.04; W25 3.03 5.32 15.10; O26 2.80 -0.36 14.52; W29 1.90 -1.49 15.62; W57 0.65 3.26 14.60; O63 1.78 -3.11 14.89; O74 2.77 -1.63 17.08; H127 3.71 1.26 16.97; H128 3.67 1.89 16.58"}, "notes_on_the_binding": ["HSE06-D3(BJ)'s values are less sure, since the program warned of the surface alone and the bound molecule (dispersion reference change)."], "reactions": [{"sort": "scission of its H–H bond across the fragment's bond to the face", "equation": "Ru(CO)₃(chd·H)* + H₂ → RuH(CO)₃(chd·H)* + H*, with that H on an atom that held the fragment, and then RuC₉H₁₀O₃ leaves to the gas", "reacting_bonds": {"where_the_path's_search_began": "with its hydrogen going to an O atom bonded to one Ru and one W", "bonds_to_form": ["H128–O55", "Ru106–H127"], "bonds_to_break": ["H127–H128"], "bonds_free_to_break_or_stay": ["Ru106–O55"]}, "outcome": "Three saddles were found on the path. The product has a lower form, which a learned potential found and DFT relaxed, and the way to it wasn't calculated. The reaction energy is that form's. The by-product was then taken away and the rest relaxed by DFT, with no saddle for its leaving searched for.", "doubts": ["Some of these results are doubtful; see the notes after them."], "values": [{"quantity": "barrier, from the bound molecule to the highest saddle", "eV": {"r²SCAN+rVV10": 1.08, "HSE06-D3(BJ)": 1.1, "optB88-vdW": 1.14, "rev-vdW-DF2": 1.14, "ωB97M-V": 0.93}, "agreement": "The slab's 5 methods with dispersion span 0.21 eV, or 19% of r²SCAN+rVV10's value."}, {"quantity": "energy of the highest saddle, from the reactants apart", "eV": {"r²SCAN+rVV10": 0.97, "HSE06-D3(BJ)": 0.97, "optB88-vdW": 0.99, "rev-vdW-DF2": 1.03, "ωB97M-V": 0.8}, "agreement": "The slab's 5 methods with dispersion agree on the sign, and span 0.23 eV, or 24% of r²SCAN+rVV10's value."}, {"quantity": "reaction energy with all the products on the surface, from the reactants apart"}, {"quantity": "reaction energy with the by-product in the gas, from the reactants apart"}, {"quantity": "desorption energy of the by-product, which includes the surface's relaxation afterwards, with no barrier searched for"}], "notes": ["Where two minima follow each other on the path, the saddle between them wasn't located. They can differ in conformation or in bonding.", "HSE06-D3(BJ)'s values are less sure, since the program warned of the surface before the step, the path's start, saddle 1, saddle 2, saddle 3, the path's end, the settled product and the product without its by-product (dispersion reference change)."], "states": [{"state": "the path's start", "is": "a minimum", "energy_eV": -0.1, "lengths_Å": {"H128–O55": 5.33, "Ru106–H127": 6.17, "H127–H128": 0.74, "Ru106–O55": 2.1}, "bonded_neighbours_Å": {"O55": "W17 1.76, Ru106 2.10", "Ru106": "C125 1.85, C123 1.93, C121 1.95, C111 2.22, C112 2.30, C110 2.34, O55 2.10", "H127": "H128 0.74", "H128": "H127 0.74"}, "bader_charges_e": {"O55": -1.01, "Ru106": 1.04, "H127": -0.02, "H128": 0.02, "sum over the atoms from the gas": 0.0}, "gap_eV": {"r²SCAN+rVV10": 2.82, "HSE06-D3(BJ)": 3.47}, "dipole_e_Å": 1.71}, {"state": "saddle 1", "is": "a saddle", "energy_eV": 0.63, "lengths_Å": {"H128–O55": 5.79, "Ru106–H127": 6.14, "H127–H128": 0.75, "Ru106–O55": 2.81}, "angles_deg": {"H127–H128–O55": 76, "Ru106–O55–H128": 139, "H128–H127–Ru106": 110, "O55–Ru106–H127": 105}, "imaginary_wavenumber_per_cm": 60, "bonded_neighbours_Å": {"O55": "W17 1.74", "Ru106": "C125 1.81, C123 1.96, C121 1.97, C111 2.20, C110 2.20, C112 2.27", "H127": "H128 0.75", "H128": "H127 0.75"}, "bader_charges_e": {"O55": -0.97, "Ru106": 0.97, "H127": -0.01, "H128": 0.02, "sum over the atoms from the gas": 0.01}, "gap_eV": {"r²SCAN+rVV10": 2.84, "HSE06-D3(BJ)": 3.85}, "dipole_e_Å": 2.07}, {"state": "intermediate 1", "is": "a minimum", "energy_eV": 0.36, "lengths_Å": {"H128–O55": 5.61, "Ru106–H127": 5.14, "H127–H128": 0.75, "Ru106–O55": 3.7}, "other_bonds_since_the_reactants": "H102–Ru106 and Ru106–C109 formed"}, {"state": "intermediate 2", "is": "a minimum", "energy_eV": 0.89, "lengths_Å": {"H128–O55": 2.21, "Ru106–H127": 3.3, "H127–H128": 0.74, "Ru106–O55": 4.5}, "other_bonds_since_the_reactants": "H102–Ru106 and Ru106–C109 formed"}, {"state": "saddle 2", "is": "a saddle", "energy_eV": 0.97, "lengths_Å": {"H128–O55": 2.2, "Ru106–H127": 2.83, "H127–H128": 0.75, "Ru106–O55": 4.1}, "angles_deg": {"H127–H128–O55": 154, "Ru106–O55–H128": 41, "H128–H127–Ru106": 81, "O55–Ru106–H127": 45}, "imaginary_wavenumber_per_cm": 88, "bonded_neighbours_Å": {"O55": "W17 1.71", "Ru106": "C125 1.81, C123 1.97, C121 1.97, C111 2.20, C110 2.20, C112 2.25", "H127": "H128 0.75", "H128": "H127 0.75"}, "bader_charges_e": {"O55": -0.9, "Ru106": 0.94, "H127": 0.02, "H128": -0.02, "sum over the atoms from the gas": 0.0}, "gap_eV": {"r²SCAN+rVV10": 2.58, "HSE06-D3(BJ)": 3.82}, "dipole_e_Å": 2.17}, {"state": "intermediate 3", "is": "a minimum", "energy_eV": 0.49, "lengths_Å": {"H128–O55": 2.18, "Ru106–H127": 1.88, "H127–H128": 0.8, "Ru106–O55": 3.58}, "other_bonds_since_the_reactants": "Ru106–H128 formed"}, {"state": "saddle 3", "is": "a saddle", "energy_eV": 0.67, "lengths_Å": {"H128–O55": 1.33, "Ru106–H127": 1.74, "H127–H128": 0.93, "Ru106–O55": 3.3}, "angles_deg": {"H127–H128–O55": 162, "Ru106–O55–H128": 22, "H128–H127–Ru106": 101, "O55–Ru106–H127": 39}, "imaginary_wavenumber_per_cm": 678, "bonded_neighbours_Å": {"O55": "W17 1.76", "Ru106": "H127 1.74, C125 1.90, C123 1.93, C121 1.94, C111 2.22, C110 2.30, C112 2.34", "H127": "H128 0.93, Ru106 1.74", "H128": "H127 0.93"}, "bader_charges_e": {"O55": -0.98, "Ru106": 0.9, "H127": -0.24, "H128": 0.4, "sum over the atoms from the gas": 0.16}, "gap_eV": {"r²SCAN+rVV10": 2.68, "HSE06-D3(BJ)": 3.34}, "dipole_e_Å": 1.72}, {"state": "the path's end", "is": "a minimum", "energy_eV": 0.51, "lengths_Å": {"H128–O55": 1.01, "Ru106–H127": 1.66, "H127–H128": 1.38, "Ru106–O55": 3.54}, "bonded_neighbours_Å": {"O55": "H128 1.01, W17 1.82", "Ru106": "H127 1.66, C123 1.90, C121 1.92, C125 1.94, C111 2.21, C110 2.30, C112 2.34", "H127": "Ru106 1.66", "H128": "O55 1.01"}, "bader_charges_e": {"O55": -1.1, "Ru106": 0.86, "H127": -0.27, "H128": 0.61, "sum over the atoms from the gas": 0.34}, "gap_eV": {"r²SCAN+rVV10": 1.93, "HSE06-D3(BJ)": 2.53}, "dipole_e_Å": 1.28}, {"state": "the settled product", "bonded_neighbours_Å": {"O55": "H128 1.04, W17 1.82", "Ru106": "H127 1.64, C121 1.91, C123 1.91, C125 1.95, C111 2.21, C112 2.30, C110 2.31", "H127": "Ru106 1.64", "H128": "O55 1.04"}, "bader_charges_e": {"O55": -1.08, "Ru106": 0.86, "H127": -0.27, "H128": 0.66}, "gap_eV": {"r²SCAN+rVV10": 1.5, "HSE06-D3(BJ)": 2.1}, "dipole_e_Å": 0.97}, {"state": "the product without its by-product", "bonded_neighbours_Å": {"O55": "H128 1.03, W17 1.82", "H128": "O55 1.03"}, "bader_charges_e": {"O55": -1.08, "H128": 0.67}, "gap_eV": {"r²SCAN+rVV10": 2.84, "HSE06-D3(BJ)": 3.83}, "dipole_e_Å": 0.44}], "positions_Å": {"saddle 2": "W17 11.77 0.47 15.71; O55 11.47 0.77 17.37; Ru106 7.92 -0.30 19.13; C110 6.89 1.34 20.18; C111 7.81 0.73 21.07; C112 9.17 0.74 20.69; C121 9.44 -1.31 18.38; C123 6.61 -0.73 17.72; C125 7.42 -1.80 20.01; H127 8.66 0.96 16.70; H128 9.30 1.04 17.07", "the product without its by-product": "W17 11.74 0.46 15.57; O55 11.25 1.19 17.16; H128 10.81 2.12 17.13"}, "notes_on_the_results": {"doubts": ["Its top has no imaginary vibration among the atoms that were moved, so it's very flat, or needs more of the face to move.", "Its by-product was taken away and the rest relaxed. A short scan of any bond that held it met nothing harder than the reaction itself, but no saddle was searched for, so the rate is an upper limit.", "Intermediate 2 lies 0.52 eV above intermediate 1. No path up to it was converged, so a higher saddle may lie there.", "At saddle 2 none of the step's own bonds is clearly forming or breaking: each is either well beyond a bond's length or little changed by the unstable mode, in which H102 moves most. So it's either a very loose saddle or that of another motion on the way, such as a group's turning. Values that rest on it are this path's, and a better path may lie lower."]}}, {"sort": "transfer of its hydrogen to the fragment's chd·H", "equation": "Ru(CO)₃(chd·H)* + H₂ → RuH(CO)₃* + chd·H₂", "reacting_bonds": {"where_the_path's_search_began": "with its hydrogen going to a CH bonded to two C and one Ru", "bonds_to_form": ["H128–C112", "Ru106–H127"], "bonds_to_break": ["H127–H128"], "bonds_free_to_break_or_stay": ["Ru106–C112"]}, "outcome": "One saddle was found on the path.", "doubts": ["Some of these results are doubtful; see the notes after them."], "values": [{"quantity": "barrier, from the bound molecule to the highest saddle", "eV": {"r²SCAN+rVV10": 1.11, "HSE06-D3(BJ)": 1.04, "optB88-vdW": 1.22, "rev-vdW-DF2": 1.17}, "agreement": "The slab's 4 methods with dispersion span 0.18 eV, or 16% of r²SCAN+rVV10's value."}, {"quantity": "energy of the highest saddle, from the reactants apart", "eV": {"r²SCAN+rVV10": 1.01, "HSE06-D3(BJ)": 0.91, "optB88-vdW": 1.07, "rev-vdW-DF2": 1.07}, "agreement": "The slab's 4 methods with dispersion agree on the sign, and span 0.16 eV, or 16% of r²SCAN+rVV10's value."}, {"quantity": "energy of the path's last minimum, from the reactants apart. It lies near or above the products apart, and no barrier between the two is known", "eV": {"r²SCAN+rVV10": 0.14, "HSE06-D3(BJ)": 0.04, "optB88-vdW": 0.17, "rev-vdW-DF2": 0.24}, "agreement": "The slab's 4 methods with dispersion agree on the sign, and span 0.20 eV, or 143% of r²SCAN+rVV10's value."}, {"quantity": "reaction energy with the by-product in the gas, from the reactants apart"}], "notes": ["HSE06-D3(BJ)'s values are less sure, since the program warned of the surface before the step, the saddle, the path's end, the adsorbed complex and the surface after the step (dispersion reference change)."], "states": [{"state": "the saddle", "is": "a saddle", "energy_eV": 1.01, "lengths_Å": {"H128–C112": 1.57, "Ru106–H127": 1.7, "H127–H128": 1.04, "Ru106–C112": 2.41}, "angles_deg": {"H127–H128–C112": 168, "Ru106–C112–H128": 44, "H128–H127–Ru106": 71, "C112–Ru106–H127": 76}, "imaginary_wavenumber_per_cm": 898, "bonded_neighbours_Å": {"Ru106": "H128 1.68, H127 1.70, C125 1.86, C121 1.95, C123 1.97, C112 2.41, O55 2.07", "C112": "H120 1.09, C111 1.48, C107 1.54, Ru106 2.41", "H127": "Ru106 1.70", "H128": "Ru106 1.68"}, "bader_charges_e": {"Ru106": 1.05, "C112": -0.18, "H127": -0.11, "H128": 0.12}, "gap_eV": {"r²SCAN+rVV10": 1.67, "HSE06-D3(BJ)": 2.32}, "dipole_e_Å": 1.49, "other_bonds_since_the_reactants": "Ru106–C110 and Ru106–C111 parted"}, {"state": "the path's end", "is": "a minimum", "energy_eV": 0.14, "lengths_Å": {"H128–C112": 1.15, "Ru106–H127": 1.62, "H127–H128": 2.29, "Ru106–C112": 2.94}, "bonded_neighbours_Å": {"Ru106": "H127 1.62, H128 1.93, C121 1.85, C125 1.86, C123 2.05, O55 2.04", "C112": "H120 1.10, H128 1.15, C111 1.50, C107 1.52", "H127": "Ru106 1.62", "H128": "C112 1.15, Ru106 1.93"}, "bader_charges_e": {"Ru106": 1.03, "C112": 0.05, "H127": -0.15, "H128": -0.12}, "gap_eV": {"r²SCAN+rVV10": 2.26, "HSE06-D3(BJ)": 3.02}, "dipole_e_Å": 1.42, "other_bonds_since_the_reactants": "Ru106–H128 formed, and Ru106–C110 and Ru106–C111 parted"}, {"state": "the surface after the step", "is": "a minimum", "lengths_Å": {"Ru106–H127": 1.63}, "bonded_neighbours_Å": {"Ru106": "H127 1.63, C125 1.86, C121 1.87, C123 2.02, O56 2.07, O55 2.11", "H127": "Ru106 1.63"}, "bader_charges_e": {"Ru106": 1.16, "H127": -0.18}, "gap_eV": {"r²SCAN+rVV10": 2.51, "HSE06-D3(BJ)": 3.39}, "band_edges_from_the_vacuum_eV": {"r²SCAN+rVV10": {"highest_filled": -7.33, "lowest_empty": -4.82}, "HSE06-D3(BJ)": {"highest_filled": -7.94, "lowest_empty": -4.56}}, "dipole_e_Å": 0.8, "other_bonds_since_the_reactants": "O56–Ru106 formed"}], "notes_on_the_results": {"doubts": ["The path's start lies 0.63 eV above the reactants apart. No path up to it was converged, so a higher saddle may lie there."]}}, {"sort": "displacement of the fragment's CO", "equation": "Ru(CO)₃(chd·H)* + H₂ → Ru(CO)₂(chd·H)(H₂)* + CO", "reacting_bonds": {"where_the_path's_search_began": "at the grafted Ru", "bonds_to_form": ["Ru106–H128"], "bonds_to_break": ["Ru106–C121"], "pairs_that_the_search_drew_together": ["Ru106–H127"], "bonds_free_to_break_or_stay": ["H127–H128"]}, "outcome": "One saddle was found on the path.", "values": [{"quantity": "barrier, from the bound molecule to the highest saddle", "eV": {"r²SCAN+rVV10": 1.37, "HSE06-D3(BJ)": 1.38, "optB88-vdW": 1.31, "rev-vdW-DF2": 1.37, "ωB97M-V": 1.23}, "agreement": "The slab's 5 methods with dispersion span 0.15 eV, or 11% of r²SCAN+rVV10's value."}, {"quantity": "energy of the highest saddle, from the reactants apart", "eV": {"r²SCAN+rVV10": 1.26, "HSE06-D3(BJ)": 1.25, "optB88-vdW": 1.16, "rev-vdW-DF2": 1.26, "ωB97M-V": 1.11}, "agreement": "The slab's 5 methods with dispersion agree on the sign, and span 0.15 eV, or 12% of r²SCAN+rVV10's value."}, {"quantity": "reaction energy with all the products on the surface, from the reactants apart"}, {"quantity": "reaction energy with the by-product in the gas, from the reactants apart"}, {"quantity": "desorption energy of the by-product, which includes the surface's relaxation afterwards, with no barrier searched for"}], "notes": ["Where two minima follow each other on the path, the saddle between them wasn't located. They can differ in conformation or in bonding.", "HSE06-D3(BJ)'s values are less sure, since the program warned of the surface before the step, the path's start, the saddle, the path's end and the surface after the step (dispersion reference change)."], "states": [{"state": "the saddle", "is": "a saddle", "energy_eV": 1.26, "lengths_Å": {"Ru106–H128": 4.07, "Ru106–C121": 3.16, "Ru106–H127": 3.47, "H127–H128": 0.74}, "angles_deg": {"C121–Ru106–H128": 57, "H127–H128–Ru106": 33}, "imaginary_wavenumber_per_cm": 77, "bonded_neighbours_Å": {"Ru106": "C125 1.82, C123 1.89, C110 2.12, C111 2.22, C112 2.48, O55 2.08", "C121": "O122 1.13", "H127": "H128 0.74", "H128": "H127 0.74"}, "bader_charges_e": {"Ru106": 0.95, "C121": 1.19, "H127": -0.05, "H128": 0.05}, "gap_eV": {"r²SCAN+rVV10": 2.33, "HSE06-D3(BJ)": 3.12}, "dipole_e_Å": 1.48}, {"state": "the path's end", "is": "a minimum", "energy_eV": 0.7, "lengths_Å": {"Ru106–H128": 1.81, "Ru106–C121": 5.67, "Ru106–H127": 1.81, "H127–H128": 0.84}, "bonded_neighbours_Å": {"Ru106": "H127 1.81, H128 1.81, C125 1.84, C123 1.93, C111 2.20, C110 2.22, C112 2.34, O55 2.10", "C121": "O122 1.12", "H127": "H128 0.84, Ru106 1.81", "H128": "H127 0.84, Ru106 1.81"}, "bader_charges_e": {"Ru106": 0.96, "C121": 1.2, "H127": 0.01, "H128": 0.01}, "gap_eV": {"r²SCAN+rVV10": 2.82, "HSE06-D3(BJ)": 3.55}, "dipole_e_Å": 1.66}, {"state": "the surface after the step", "is": "a minimum", "lengths_Å": {"Ru106–H128": 1.81, "Ru106–H127": 1.81, "H127–H128": 0.84}, "bonded_neighbours_Å": {"Ru106": "H127 1.81, H128 1.81, C125 1.84, C123 1.93, C111 2.20, C110 2.22, C112 2.34, O55 2.10", "H127": "H128 0.84, Ru106 1.81", "H128": "H127 0.84, Ru106 1.81"}, "bader_charges_e": {"Ru106": 0.96, "H127": 0.01, "H128": 0.01}, "gap_eV": {"r²SCAN+rVV10": 2.83, "HSE06-D3(BJ)": 3.58}, "band_edges_from_the_vacuum_eV": {"r²SCAN+rVV10": {"highest_filled": -6.61, "lowest_empty": -3.77}, "HSE06-D3(BJ)": {"highest_filled": -7.1, "lowest_empty": -3.51}}, "dipole_e_Å": 1.66}]}], "rates": {"about": "Rates are by transition-state theory, from each named method's energies on r²SCAN+rVV10's structures, with a value for each temperature. The spread is the range of the methods' logarithms. rev-vdW-DF2 and optB88-vdW are close kin, so their agreement shows little. Gases are ideal, with their translation, rigid rotation, symmetry number and spin. Calculated vibrations are r²SCAN+rVV10's harmonic ones, of the whole molecule and of the surface's light atoms that it engages. A small imaginary one counts as real, and any under 50 cm⁻¹ is raised to that. Estimated vibrations come from a rule of ours, which turns a gas's rigid motions into soft vibrations and is fitted to calculated ones, so their prefactors are only typical ones. On 919 calculated states, most of them outside that fit, it misses the free energy's thermal part by 12% on average (about 13-fold in a rate at 280 °C), and by far more with bulky ligands, so it's shifted to match a like calculated state where there is one. Where H₂ meets a precursor's fragment, the estimate for a top or an added product is instead the median of the like calculated ones, which misses those by 7% on average. Every site is taken to cover 0.2 nm², to match the calculated one, to ignore its neighbours and to trap each molecule that strikes it while it's empty. Desorption follows from that by detailed balance. “At once” marks a constant over kT/h, about 10¹³ s⁻¹, where this theory fails and no spread is given. A reaction's rate is how fast an unreacted site is converted for good, if that were its only reaction. A product can fall back until its by-product leaves, or until a further step uses it up, which is assumed to take a second. Only the time that a site spends unreacted is counted, so a rate can exceed that step's. The rate includes the wait for a molecule, so it can't exceed the collisions, and methods that all reach that limit may still differ on the barrier. Tunnelling, other conformers and a weakly bound molecule's free gliding are left out, so the spread isn't the whole error. These are single steps on an ideal face, and not rates of growth.", "celsius": [150, 250, 350, 450], "gas_pressure_Pa": 10, "log10_collisions_with_a_site_per_second": [5.3, 5.2, 5.2, 5.1], "the_whole_molecule": {"vibrations": "calculated", "entropy_of_adsorption_J_per_mol_K_at_250_C_and_1_bar": -74, "desorption": {"log10_prefactor_per_second_at_250_C": 12.8, "log10_rate_constant_per_second": {"r²SCAN+rVV10": [12.7, 12.7, 12.7, 12.7], "rev-vdW-DF2": [12.6, 12.7, 12.7, 12.7], "optB88-vdW": [12.2, 12.3, 12.4, 12.4], "HSE06-D3(BJ)": [12.4, 12.5, 12.5, 12.5], "ωB97M-V": [12.5, 12.6, 12.6, 12.6], "spread": [0.5, 0.4, 0.3, 0.3]}}, "log10_share_of_sites_taken_if_it_did_not_react": {"r²SCAN+rVV10": [-7.4, -7.5, -7.6, -7.6], "rev-vdW-DF2": [-7.4, -7.5, -7.5, -7.5], "optB88-vdW": [-6.9, -7.1, -7.2, -7.3], "HSE06-D3(BJ)": [-7.1, -7.3, -7.3, -7.4], "ωB97M-V": [-7.2, -7.3, -7.4, -7.5], "spread": [0.5, 0.4, 0.4, 0.3]}}, "reactions": [{"equation": "Ru(CO)₃(chd·H)* + H₂ → RuH(CO)₃(chd·H)* + H*, with that H on an atom that held the fragment, and then RuC₉H₁₀O₃ leaves to the gas", "vibrations": "calculated and estimated", "over_its_transition_state_from_the_bound_molecule": {"log10_prefactor_per_second_at_250_C": 11.7, "log10_rate_constant_per_second": {"r²SCAN+rVV10": [-1.1, 1.4, 3.0, 4.2], "rev-vdW-DF2": [-1.9, 0.7, 2.5, 3.8], "optB88-vdW": [-1.8, 0.8, 2.5, 3.8], "HSE06-D3(BJ)": [-1.3, 1.2, 2.9, 4.1], "ωB97M-V": [0.7, 2.8, 4.3, 5.3], "spread": [2.6, 2.1, 1.8, 1.5]}}, "log10_reverse_rate_constant_per_second": {"r²SCAN+rVV10": [7.0, 8.5, 9.5, 10.2], "rev-vdW-DF2": [6.4, 8.0, 9.1, 9.9], "optB88-vdW": [7.7, 9.0, 9.9, 10.6], "HSE06-D3(BJ)": [7.0, 8.4, 9.4, 10.2], "ωB97M-V": [10.2, 11.1, 11.6, 12.1], "spread": [3.8, 3.1, 2.5, 2.2]}, "desorption_of_its_by_product": {"log10_prefactor_per_second_at_250_C": 18.7, "log10_rate_constant_per_second": {"r²SCAN+rVV10": ["at once", "at once"], "rev-vdW-DF2": ["at once", "at once", "at once", "at once"], "optB88-vdW": [10.1, 11.7, 12.8, "at once"], "HSE06-D3(BJ)": [10.0, 11.7, 12.8, "at once"], "ωB97M-V": [12.8, "at once", "at once"]}}, "log10_chance_that_a_colliding_molecule_reacts_before_it_leaves": {"r²SCAN+rVV10": [-13.7, -11.3, -9.7, -8.5], "rev-vdW-DF2": [-14.5, -11.9, -10.2, -8.9], "optB88-vdW": [-14.0, -11.5, -9.9, -8.6], "HSE06-D3(BJ)": [-13.7, -11.3, -9.6, -8.4], "ωB97M-V": [-11.8, -9.7, -8.3, -7.3], "spread": [2.7, 2.2, 1.9, 1.6]}, "log10_rate_per_site_per_second_if_it_were_the_only_reaction": {"r²SCAN+rVV10": [-8.5, -6.1, -4.5, -3.3], "rev-vdW-DF2": [-9.2, -6.7, -5.0, -3.8], "optB88-vdW": [-8.7, -6.3, -4.7, -3.5], "HSE06-D3(BJ)": [-8.4, -6.1, -4.5, -3.3], "ωB97M-V": [-6.5, -4.5, -3.2, -2.2], "spread": [2.7, 2.2, 1.8, 1.6]}}, {"equation": "Ru(CO)₃(chd·H)* + H₂ → RuH(CO)₃* + chd·H₂", "vibrations": "calculated", "over_its_transition_state_from_the_bound_molecule": {"log10_prefactor_per_second_at_250_C": 11.2, "log10_rate_constant_per_second": {"r²SCAN+rVV10": [-1.8, 0.7, 2.4, 3.6], "rev-vdW-DF2": [-2.6, 0.1, 1.9, 3.1], "optB88-vdW": [-3.1, -0.3, 1.5, 2.8], "HSE06-D3(BJ)": [-1.0, 1.4, 2.9, 4.0], "spread": [2.1, 1.7, 1.4, 1.2]}}, "log10_rate_per_site_per_second_if_it_were_the_only_reaction": {"r²SCAN+rVV10": [-9.2, -6.8, -5.2, -4.0], "rev-vdW-DF2": [-9.9, -7.4, -5.7, -4.4], "optB88-vdW": [-10.0, -7.4, -5.7, -4.5], "HSE06-D3(BJ)": [-8.1, -5.9, -4.4, -3.4], "spread": [1.9, 1.5, 1.3, 1.1]}}, {"equation": "Ru(CO)₃(chd·H)* + H₂ → Ru(CO)₂(chd·H)(H₂)* + CO", "vibrations": "calculated and estimated", "over_its_transition_state_from_the_bound_molecule": {"log10_prefactor_per_second_at_250_C": 14.4, "log10_rate_constant_per_second": {"r²SCAN+rVV10": [-1.7, 1.3, 3.4, 4.9], "rev-vdW-DF2": [-1.8, 1.3, 3.4, 4.9], "optB88-vdW": [-1.1, 1.9, 3.9, 5.3], "HSE06-D3(BJ)": [-1.9, 1.2, 3.3, 4.9], "ωB97M-V": [-0.1, 2.6, 4.5, 5.9], "spread": [1.8, 1.4, 1.2, 1.0]}}, "log10_reverse_rate_constant_per_second": {"r²SCAN+rVV10": [7.2, 8.5, 9.4, 10.1], "rev-vdW-DF2": [7.9, 9.1, 9.9, 10.5], "optB88-vdW": [8.6, 9.6, 10.4, 10.9], "HSE06-D3(BJ)": [6.0, 7.6, 8.6, 9.4], "ωB97M-V": [5.6, 7.2, 8.3, 9.2], "spread": [3.0, 2.4, 2.1, 1.7]}, "desorption_of_its_by_product": {"log10_rate_constant_per_second": {"rev-vdW-DF2": [9.8, 10.5, 10.9, 11.2], "optB88-vdW": [8.9, 9.7, 10.3, 10.7], "HSE06-D3(BJ)": [8.9, 9.7, 10.3], "ωB97M-V": [9.5, 10.7]}}, "log10_chance_that_a_colliding_molecule_reacts_before_it_leaves": {"r²SCAN+rVV10": [-14.4, -9.3, -7.8], "rev-vdW-DF2": [-14.5, -9.4, -7.9], "optB88-vdW": [-13.4, -10.7, -8.8, -7.5], "HSE06-D3(BJ)": [-14.3, -11.3, -9.2, -7.7], "ωB97M-V": [-12.6, -9.9, -8.1, -6.7]}, "log10_rate_per_site_per_second_if_it_were_the_only_reaction": {"r²SCAN+rVV10": [-9.2, -6.2, -4.2, -2.7], "rev-vdW-DF2": [-9.2, -6.2, -4.2, -2.7], "optB88-vdW": [-8.1, -5.5, -3.7, -2.4], "HSE06-D3(BJ)": [-9.0, -6.0, -4.0, -2.6], "ωB97M-V": [-7.3, -4.7, -2.9, -1.6], "spread": [1.9, 1.5, 1.3, 1.1]}}]}, "notes_on_the_results": {"doubts": ["D3's coefficients for W switch near these structures, by a step of about 0.12 eV for each such atom, so HSE06-D3(BJ)'s values are less sure."]}, "run_times": ["r²SCAN+rVV10 relaxation, with the learned potential PET-MAD choosing the steps, 16 runs (105 to 128 atoms): 73 to 520 s each on 16 vCPUs (AMD EPYC, Intel Xeon).", "r²SCAN+rVV10 single point, with a search for lower electronic states, 31 runs (105 to 128 atoms): 108 to 685 s each on 16 vCPUs (AMD EPYC, Intel Xeon).", "r²SCAN+rVV10 relaxation of a molecule in the DFT code, with the learned potential PET-MAD choosing the steps, 3 runs (2 to 16 atoms): 11 to 38 s each on 8 vCPUs (AMD EPYC, Intel Xeon).", "r²SCAN+rVV10 single point of a molecule in the DFT code, with a search for lower electronic states, 3 runs (2 to 16 atoms): 13 to 56 s each on 8 vCPUs (AMD EPYC).", "search for the step's paths with the learned potential PET-MAD and D3(BJ), 3 runs (128 atoms): 4,995 to 5,976 s each on 16 vCPUs (AMD EPYC, Intel Xeon).", "first guesses at the step's saddles with the learned potential PET-MAD and D3(BJ), 3 runs (128 atoms): 355 to 487 s each on 16 vCPUs (AMD EPYC, Intel Xeon).", "searches for saddles and their ends with a learned potential, and not DFT, 9 runs (128 atoms): 10 to 805 s each on one shared H100.", "turning groups about their bonds, with no energies, 3 runs: 2 to 3 s each on 4 vCPUs (Intel Xeon).", "checks of the proposed structures with the learned potential PET-MAD and D3(BJ), 3 runs (128 atoms): 258 to 389 s each on 8 vCPUs (Intel Xeon).", "r²SCAN+rVV10 search for saddles and their ends in the DFT code, with the learned potential PET-MAD choosing the steps, 3 runs (128 atoms): 652 to 1,315 s each on 32 vCPUs (AMD EPYC).", "r²SCAN+rVV10 search for saddles and their ends in the DFT code, with the learned potential PET-MAD choosing the steps, 2 runs (128 atoms): 2,238 to 3,382 s each on 16 vCPUs (AMD EPYC, Intel Xeon).", "anneals by molecular dynamics, and relaxations with a learned potential, and not DFT, 3 runs (112 to 128 atoms): 69 to 72 s each on one shared H100.", "rev-vdW-DF2 single point of a molecule in the DFT code, with a search for lower electronic states, 3 runs (2 to 16 atoms): 10 to 27 s each on 8 vCPUs (AMD EPYC, Intel Xeon).", "optB88-vdW single point of a molecule in the DFT code, with a search for lower electronic states, 3 runs (2 to 16 atoms): 10 to 27 s each on 8 vCPUs (AMD EPYC, Intel Xeon).", "HSE06-D3(BJ) single point of a molecule in the DFT code, with a search for lower electronic states, 3 runs (2 to 16 atoms): 9 to 34 s each on 8 vCPUs (AMD EPYC, Intel Xeon).", "rev-vdW-DF2 single point, with a search for lower electronic states, 3 runs (105 to 128 atoms): 51 to 196 s each on 16 vCPUs (AMD EPYC, Intel Xeon).", "optB88-vdW single point, with a search for lower electronic states, 3 runs (105 to 128 atoms): 55 to 122 s each on 16 vCPUs (AMD EPYC, Intel Xeon).", "HSE06-D3(BJ) single point, with a search for lower electronic states, 3 runs (105 to 128 atoms): 349 to 699 s each on 16 vCPUs (AMD EPYC).", "rev-vdW-DF2 single points on 4 structures in the DFT code, with a search for lower electronic states, 2 runs (128 atoms): 228 to 330 s each on 16 vCPUs (AMD EPYC, Intel Xeon).", "optB88-vdW single points on 4 structures in the DFT code, with a search for lower electronic states, 2 runs (128 atoms): 202 to 398 s each on 16 vCPUs (AMD EPYC, Intel Xeon).", "HSE06-D3(BJ) single points on 4 structures in the DFT code, with a search for lower electronic states, 2 runs (128 atoms): 2,229 to 3,846 s each on 16 vCPUs (Intel Xeon).", "ωB97M-V single point, with a search for lower electronic states, 3 runs (105 to 128 atoms): 1,694 to 2,871 s each on 16 vCPUs (AMD EPYC, Intel Xeon).", "ωB97M-V single point of a molecule in the DFT code, with a search for lower electronic states, 2 runs (2 atoms): 25 to 33 s each on 8 vCPUs (AMD EPYC).", "rev-vdW-DF2 single points on 5 structures in the DFT code, with a search for lower electronic states (128 atoms): 279 s on 16 vCPUs (AMD EPYC).", "optB88-vdW single points on 5 structures in the DFT code, with a search for lower electronic states (128 atoms): 490 s on 16 vCPUs (AMD EPYC).", "HSE06-D3(BJ) single points on 5 structures in the DFT code, with a search for lower electronic states (128 atoms): 2,375 s on 16 vCPUs (AMD EPYC).", "a run of the DFT code that needed more memory, 2 runs (128 atoms): 1,270 to 6,059 s each on 16 vCPUs (AMD EPYC).", "ωB97M-V single points on 5 structures in the DFT code, with a search for lower electronic states (128 atoms): 5,190 s on 32 vCPUs (AMD EPYC).", "ωB97M-V single points on 4 structures in the DFT code, with a search for lower electronic states (128 atoms): 4,481 s on 32 vCPUs (AMD EPYC).", "r²SCAN+rVV10 force constants by finite differences in the DFT code, 18 runs (23 to 128 atoms): 158 to 1,404 s each on 16 vCPUs (AMD EPYC, Intel Xeon).", "r²SCAN+rVV10 force constants by finite differences in the DFT code, 2 runs (2 to 16 atoms): 25 to 841 s each on 8 vCPUs (AMD EPYC, Intel Xeon).", "r²SCAN+rVV10 relaxation of a molecule in the DFT code, with the learned potential PET-MAD choosing the steps (23 atoms): 40 s on 16 vCPUs (AMD EPYC).", "r²SCAN+rVV10 single point of a molecule in the DFT code, with a search for lower electronic states (23 atoms): 88 s on 16 vCPUs (Intel Xeon).", "rev-vdW-DF2 single point of a molecule in the DFT code, with a search for lower electronic states (23 atoms): 20 s on 16 vCPUs (AMD EPYC).", "optB88-vdW single point of a molecule in the DFT code, with a search for lower electronic states (23 atoms): 21 s on 16 vCPUs (AMD EPYC).", "HSE06-D3(BJ) single point of a molecule in the DFT code, with a search for lower electronic states (23 atoms): 55 s on 16 vCPUs (AMD EPYC).", "ωB97M-V single point of a molecule in the DFT code, with a search for lower electronic states (23 atoms): 135 s on 16 vCPUs (AMD EPYC)."]}